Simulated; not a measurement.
{"formula": "CsBi3S5", "space_group": "Pnma", "property": "relaxed structure and formation energy", "method": {"name": "r²SCAN+rVV10", "program": "dft"}, "notes": ["The values with spin–orbit coupling rest on a further run, with no atom moved. All the others leave it out. In our tests on four compounds of Pb, formation energies lay 0.12 eV per atom below measured enthalpies on average without the coupling, and 0.03 below with it.", "The hull is built from a list of measured and predicted phases of these elements, in the same method. Most of those were relaxed by a learned potential and then loosely by DFT, which in a few left the potential's cell as it was.", "Without spin–orbit coupling, which lowers free atoms of Tl, Pb, Bi and Po, the cohesive energy is too high.", "A label such as Bi1 counts that element's sites, in the structure's order.", "The formation energy is relative to bcc Cs, rhombohedral Bi and orthorhombic S₈.", "Our list of phases has no other structure of this formula, so none was compared.", "Without spin–orbit coupling, the gap in r²SCAN+rVV10 of a compound of Pb, Bi or Po can be far wider than the real one, as it is in PbTe and Bi₂Te₃.", "With spin–orbit coupling a gap in r²SCAN+rVV10 is usually too narrow, so it needn't be nearer the real one than the gap without."], "caution": "Some of these results are doubtful; see the notes after them.", "values": {"formation_energy_eV_per_atom": -0.694, "energy_above_hull_meV_per_atom": 0, "cohesive_energy_eV_per_atom": 3.34, "band_gap_eV": 1.71, "gap_is_direct": false, "least_direct_gap_eV": 1.73, "density_g_per_cm3": 5.88, "volume_Å3_per_atom": 28.86, "magnetic_order": "none", "formation_energy_with_spin_orbit_eV_per_atom": -0.585, "band_gap_with_spin_orbit_eV": 1.33, "least_direct_gap_with_spin_orbit_eV": 1.35, "dimensions_of_bonding": 3, "is_polar": false, "nearest_neighbours_Å": {"Bi–S": 2.62, "Cs–S": 3.43}, "neighbours": {"Cs": "8 S at 3.43 to 3.89 Å", "Bi1 and Bi3": "6 S at 2.62 to 3.16 Å", "Bi2": "6 S (1 at 2.74, 2 at 2.81 and 3 at 2.85 Å) [BiS₆ octahedron, angles 86 to 98°]", "S1": "6 Bi at 2.85 to 3.14 Å", "S2 and S5": "3 Bi at 2.62 to 2.85 Å and 2 Cs at 3.47 to 3.73 Å", "S3": "3 Bi (2 at 2.69 and 1 at 2.74 Å) and 1 Cs at 3.43 Å", "S4": "3 Bi (2 at 2.72 and 1 at 3.16 Å, the nearest two 97° apart) and 3 Cs (2 at 3.70 and 1 at 3.89 Å)"}, "lowest_mixture_of_other_formulas": [{"formula": "Cs2Bi4S7", "space_group": "P2_1/m", "share_of_atoms": 0.722, "formation_energy_eV_per_atom": -0.772, "structure_is_by_analogy": true}, {"formula": "Bi2S3", "space_group": "Pnma", "share_of_atoms": 0.278, "formation_energy_eV_per_atom": -0.454, "structure_is_from": "the Materials Project"}], "energy_above_that_mixture_meV_per_atom": -11}, "measured": ["Measured at an unlisted temperature: a = 12.098 Å, b = 4.064 Å and c = 21.098 Å (Doklady Akademii Nauk SSSR 252, 96, 1980; COD 1530124). The relaxed volume is 0.2% larger. In the measured cell, the relaxed fractional coordinates put every atom within 0.07 Å of its measured place.", "Measured: volume 28.82 Å³/atom (diffraction)."], "structure": {"cell": {"a": 12.115, "b": 4.069, "c": 21.077}, "sites": [["Cs", "4c", 0.0036, 0.25, 0.1093], ["Bi", "4c", 0.1291, 0.25, 0.6462], ["Bi", "4c", 0.1463, 0.25, 0.307], ["Bi", "4c", 0.3326, 0.25, 0.9742], ["S", "4c", 0.0114, 0.25, 0.418], ["S", "4c", 0.225, 0.25, 0.8664], ["S", "4c", 0.2487, 0.25, 0.1909], ["S", "4c", 0.2857, 0.25, 0.5266], ["S", "4c", 0.4884, 0.25, 0.7573]], "relaxed_in": "r²SCAN+rVV10", "before_relaxation": {"source": "a measured one from the Crystallography Open Database", "space_group": "Pnma", "cell": {"a": 12.098, "b": 4.064, "c": 21.098}, "sites": [["Cs", "4c", 0.0051, 0.25, 0.1096], ["Bi", "4c", 0.1294, 0.25, 0.6462], ["Bi", "4c", 0.1456, 0.25, 0.3086], ["Bi", "4c", 0.3294, 0.25, 0.9743], ["S", "4c", 0.013, 0.25, 0.418], ["S", "4c", 0.224, 0.25, 0.867], ["S", "4c", 0.251, 0.25, 0.192], ["S", "4c", 0.29, 0.25, 0.525], ["S", "4c", 0.489, 0.25, 0.758]]}}, "notes_on_the_results": {"notes": ["DFT reaches this structure both by itself and after a learned potential has taken the relaxation's first steps. No distortion of lower symmetry was looked for, except any that an order of spins or orbitals brings, so the crystal may be unstable against one.", "Through its 6 S, Bi1 shares edges with 7 Bi, and corners with 4 Bi (Bi–S–Bi 124 to 175°). Through its 6 S, Bi2 shares edges with 6 Bi, and corners with 3 Bi (Bi–S–Bi 124 to 171°). Through its 6 S, Bi3 shares edges with 9 Bi, and corners with 3 Bi (Bi–S–Bi 171 to 175°). That count leaves out Cs.", "The relaxed crystal is itself among the listed phases, one from the Materials Project, and the Materials Project or the COD lists a sample in its space group.", "No moments survive from a start with parallel spins.", "The band gap is indirect, from a point near k = (0.22, 0.2, 0) to Γ. The least direct gap lies at Γ. Here k is in the reciprocal axes of the conventional cell.", "Its band edges weren't searched for again with spin–orbit coupling, so its gap with that may be too wide."], "on_the_method": {"known_error": "On compounds with a large volume per atom in our tests, it missed measured formation enthalpies by 0.06 eV per atom and volumes by 1.7% on average. Its competing phases and elements may have used any of our builds. Put on one zero, their energies agreed within 0.13 meV per atom in nine of ten, but about one magnetic run in fifty ended in another state."}}, "run_times": {"relaxation_and_ground_state": ["The learned potential PET-MAD, first guess at the structure, which DFT may not use (36 atoms): 13 s on 4 vCPUs (AMD EPYC).", "r²SCAN+rVV10 single point, 3 runs (36 atoms): from 13 s (10 k-points, spin-polarised) to 18 s (40 k-points) on 16 vCPUs (AMD EPYC), summing to 47 s.", "r²SCAN+rVV10 single point (36 atoms, 8 k-points): 29 s on 4 vCPUs (AMD EPYC).", "r²SCAN+rVV10 relaxation, 2 runs (36 atoms): 14 s (8 k-points, 5 steps) and 19 s (10 k-points, 6 steps) on 16 vCPUs (AMD EPYC).", "r²SCAN+rVV10 single point with band energies, 2 runs (36 atoms, 10 k-points): 18 s (bands at 15 k-points) and 30 s (bands at 33 k-points) on 16 vCPUs (AMD EPYC).", "r²SCAN+rVV10+SOC single point with band energies (36 atoms, 8 k-points, bands at 12 k-points): 41 s on 16 vCPUs (AMD EPYC).", "Together these used 48 vCPU-minutes."]}}